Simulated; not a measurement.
{"formula": "VPO4", "space_group": "Pnma", "property": "band gap", "method": {"name": "HSE06, without phonons or spin–orbit coupling", "program": "dft", "known_error": "In our tests on seven magnetic oxides of Ti or V, HSE06's gap was 0.9 to 2.2 eV wider than the measured one."}, "notes": ["Excitations within a partly filled d shell can absorb light far below this gap.", "Coordinates of k are in the reciprocal axes of the conventional cell.", "The remaining notes are on the crystal's structure and ground state.", "r²SCAN+U can choose the wrong magnetic order, or give one to a crystal that really has none."], "structure": {"cell": {"a": 8.679, "b": 6.456, "c": 4.712}, "sites": [["V", "4a", 0, 0, 0], ["P", "4c", 0.1767, 0.25, 0.4763], ["O", "4c", 0.1178, 0.25, 0.7879], ["O", "4c", 0.356, 0.25, 0.445], ["O", "8d", 0.1211, 0.0528, 0.3323]], "relaxed_in": "r²SCAN+U (U = 1 eV on V)", "starting_structure": "a calculated one from the Alexandria database"}, "values": {"band_gap_eV": 3.44, "gap_type": "indirect", "valence_top_at": "zone-boundary point k = (0, 0.5, 0)", "conduction_bottom_at": "zone-boundary point k = (0.5, 0, 0.5)", "least_direct_gap_eV": 3.48, "least_direct_gap_at": "zone-boundary point k = (0.5, 0, 0.5)", "sizes_of_the_largest_moments_within_atomic_spheres_μB": {"V": 1.52}}, "measured": ["Measured on VPO4 (Cmcm): ordered moment 0.8 μB (for V, 2 K, neutron powder diffraction).", "Measured on VPO4 (Cmcm): ordered moment 0.8 μB (for V, at 2 K, by neutron diffraction, on a powder)."], "ground_state": {"method": "r²SCAN+U", "program": "dft", "energy_above_hull_meV_per_atom": 7, "band_gap_eV": 1.77, "magnetic_order": "antiferromagnetic"}, "notes_on_the_results": {"notes": ["The remaining notes are on the crystal's structure and ground state.", "The crystal lies 7 meV per atom above another structure of this formula, a measured one (COD 8103857) in space group Cmcm."]}, "run_times": {"this_property": ["HSE06 single point with band energies (24 atoms, 32 k-points, bands at 2 k-points, spin-polarised): 72 s on 16 vCPUs (AMD EPYC)."]}}